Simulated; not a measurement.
{"formula": "BaMg2As2", "space_group": "P-3m1", "property": "point defect", "of": {"defect": "Se on As's site"}, "method": {"name": "r²SCAN+rVV10 supercell at one k-point, searched from several starting structures in PBEsol, corrected for its size, and set against HSE06's band edges", "program": "VASP 6.6.1, with our DFT code for the band edges and the permittivity, and pydefect 0.10.1 for the correction", "known_error": "Twenty donors' levels were 0.15 eV from measured ones on average, but the seven deeper than 0.1 eV were 0.4 off and the worst 1.4; formation energies were 0.5 eV off for Schottky and Frenkel pairs, nearly all in halides, and a like calculation of neutral oxygen vacancies was 0.8 eV off."}, "notes": ["Charges from +1 to −1 were calculated, in a supercell of 50 atoms whose images lie 10.9 Å apart. There, at one mean-value k-point, away from Γ, VASP relaxed ten defect structures with PBEsol, and then, with r²SCAN+rVV10, the best at each charge that the defect held. A relaxation stops, often at its first step in the second functional, once it is predicted to gain under 4 meV more in the first or 8 meV in the second, and that gain is counted. One that runs out of steps may have up to 50 meV left. The size correction (after Kumagai and Oba) uses a static permittivity of 13.5 to 15.6 by axis.", "Only the nearest neighbours are listed, so longer bonds may be left out.", "The remaining notes are on the crystal's structure and ground state.", "The gap in r²SCAN+rVV10 is typically 20 to 30% too narrow, by our tests."], "caution": "Some of these results are doubtful; see the notes after them.", "values": {"host_band_gap_eV": 1.67, "stable_charges": [1, 0], "transition_levels": [{"charges": "+1/0", "above_valence_band_eV": 1.64, "below_conduction_band_eV": 0.03, "kind": "shallow donor"}], "formation_energy_with_fermi_level_at_valence_band_top_eV": {"+1": -0.94, "0": 0.7}, "formation_energy_with_fermi_level_in_mid_gap_eV": -0.11, "growth_for_these_energies": {"favours_the_defect": "most", "chemical_potentials_from_elements_at_0_K_eV": {"Se": -2.95, "As": -1.95}, "in_equilibrium_with": ["elemental Mg", "solid MgSe from the Materials Project", "solid Ba₂MgSe₃ (structure by analogy)"]}}, "structure": {"cell": {"a": 4.47, "c": 7.724}, "sites": [["Ba", "1a", 0, 0, 0], ["Mg", "2d", "1/3", "2/3", 0.3772], ["As", "2d", "1/3", "2/3", 0.7265]], "relaxed_in": "r²SCAN+rVV10", "starting_structure": "a calculated one from the Materials Project"}, "ground_state": {"method": "r²SCAN+rVV10", "program": "our DFT code", "energy_above_hull_meV_per_atom": 0, "magnetic_order": "none"}, "notes_on_the_results": {"notes": ["Aligned by the mean electrostatic potential, HSE06's valence-band top lies 0.21 eV below r²SCAN+rVV10's, and its conduction-band bottom 0.11 eV above r²SCAN+rVV10's, whose gap is 1.35 eV with the supercell's settings. Unless it is said below, a deep level stays put while those edges move, so its depth changes by that edge's shift.", "The level (+1/0) is shallow: no deeper state of its electron was found by a search that began in PBEsol, and a hydrogen-like model with a calculated band mass of 0.38 free-electron masses binds it by roughly 0.026 eV.", "At a charge of +1, it has 4 Mg at 2.71 to 2.78 Å and 3 Ba at 3.44 Å, where As had 4 Mg at 2.70 Å and 3 Ba at 3.34 Å.", "At a charge of −1 the extra electrons spread widely from each of the search's usual starting structures that settled in PBEsol, whose conduction band lies too low. So four distorted starting structures were relaxed again at a k-point where that band lies 0.12 eV higher. None gave a settled structure with those electrons localised in the gap. A DX centre isn't ruled out.", "With the Fermi level less than 0.94 eV above the valence-band top its energy is below zero, so it would form until it had pushed the Fermi level back."]}, "run_times": {"this_property": ["Our DFT code, r²SCAN single point, 2 runs (5 atoms): 5 s (75 k-points) and 10 s (375 k-points) on 4 vCPUs (AMD EPYC).", "Our DFT code, r²SCAN single point with band energies, 4 runs (5 atoms): from 6 s (75 k-points, bands at 12 k-points) to 11 s (75 k-points, bands at 68 k-points) on 4 vCPUs (AMD EPYC), summing to 33 s.", "Our DFT code, HSE06 single point with band energies (5 atoms, 144 k-points, bands at 1 k-point): 24 s on 16 vCPUs (AMD EPYC).", "Our DFT code, r²SCAN DFPT Γ-point phonons, permittivity and Born charges with their ground state (5 atoms, 144 k-points, 320-point k-mesh for the density and further k-points of its own for the field's response): 25 s on 16 vCPUs (AMD EPYC).", "pydefect, finite-size charge corrections, 9 runs: 2 to 3 s each on 4 vCPUs, summing to 20 s.", "Its runs, timed or not, include those on the perfect crystal, and any on an element, but not those behind its hull of competing phases."]}}